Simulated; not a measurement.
{"formula": "BiNiIn2O6", "space_group": "R3", "property": "orbital make-up of the electronic states", "method": {"name": "r²SCAN+U (U = 2.4 eV on Ni), with Löwdin's projections of the states", "program": "our DFT code", "known_error": "In our tests on eleven compounds of Cr to Ni, VASP's U, which acts on other orbitals than our DFT code's, gave the d states 1 to 9 points more of the valence edge, in one made the lowest empty state another band's, and moved the d states' centre up by up to 0.4 eV and the anion's p down by up to 0.6 in the five where those were compared, while another choice of orbitals often changes a share by 10 to 60% of itself."}, "notes": ["Our DFT code projects the states on free atoms' orbitals, made orthogonal by Löwdin's method, and our own script averages over energy, so counts and shares are approximate.", "A shell's centre is the mean energy of the middle 80% of its filled states, over all its element's atoms, and its marks are the means around their 10% and 90% points. Its count includes its share of the bonds, so a formally empty shell has one too.", "What a shell has below the lowest energy that is counted, as in the 2s bands of N, O and F, is left out, so its count can be short.", "Energies are from the Fermi level, and states are counted down to −12 eV, or −17 for Bi 6s and In 5s. A shell may have gaps between its marks, so its centre is a mean and needn't be a level. Weight in a distant band can pull a mark far out, and the centre too.", "The U lowers the filled states of the shell that it acts on and raises the empty ones, so these figures depend on its size.", "Densities of states are of both spins, and are converged to about 5%, except beside narrow peaks and in dips. Those at the Fermi level are averaged over about 0.1 eV, so beside a steep edge they take in its tail.", "The rest of the states lies in shells that aren't named, such as most elements' outer s, or in no orbital, as between the atoms. Most metals' empty p shells aren't projected on, so their neighbours' counts and shares take in part of that weight.", "These states are calculated without spin–orbit coupling, which would split Bi 6p and In 5p.", "The remaining notes are on the crystal's structure and ground state.", "r²SCAN+U can choose the wrong magnetic order, or give one to a crystal that really has none."], "caution": "The crystal's structure or ground state is in some doubt; see the notes after the results.", "structure": {"cell": {"a": 5.506, "c": 14.527}, "sites": [["Bi", "3a", 0, 0, 0], ["Ni", "3a", 0, 0, 0.4908], ["In", "3a", 0, 0, 0.2794], ["In", "3a", 0, 0, 0.7868], ["O", "9b", 0.0104, 0.2895, 0.3935], ["O", "9b", 0.0355, 0.6775, 0.5566]], "relaxed_in": "r²SCAN+U (U = 2.4 eV on Ni)", "starting_structure": "a calculated one from the Alexandria database"}, "values": {"filled_shells": {"Bi 6s": {"electrons_per_atom": 1.5, "centre_eV": -9.08, "lower_mark_eV": -10.2, "upper_mark_eV": -0.9}, "Bi 6p": {"electrons_per_atom": 1.2, "centre_eV": -4.77, "lower_mark_eV": -6.2, "upper_mark_eV": -2.7}, "Ni 3d": {"electrons_per_atom": 8.2, "centre_eV": -3.38, "lower_mark_eV": -5.7, "upper_mark_eV": -1.7}, "In 5s": {"electrons_per_atom": 0.6, "centre_eV": -5.89, "lower_mark_eV": -7.0, "upper_mark_eV": -3.5}, "In 5p": {"electrons_per_atom": 0.7, "centre_eV": -4.26, "lower_mark_eV": -6.1, "upper_mark_eV": -2.4}, "O 2p": {"electrons_per_atom": 5.0, "centre_eV": -3.37, "lower_mark_eV": -6.0, "upper_mark_eV": -1.6}}, "states_at_the_fermi_level_per_eV_per_atom": 0.16, "mean_states_per_eV_per_atom_in_ranges_from_the_fermi_level": {"−1.5 to 0 eV": 0.19, "−0.3 to 0 eV": 0.28, "0 to 0.3 eV": 0.059, "0 to 1.5 eV": 0.067}, "shares_at_the_fermi_level_percent": {"O 2p": 66, "Bi 6s": 21, "Ni 3d": 7, "In 5p": 1, "In 5s": 1, "the rest": 4}, "states_at_the_fermi_level_per_eV_per_atom_of_its_element": {"Bi 6s": 0.34, "Bi 6p": 0.007, "Ni 3d": 0.11, "In 5s": 0.004, "In 5p": 0.012, "O 2p": 0.18}}, "ground_state": {"method": "r²SCAN+U", "program": "our DFT code", "energy_above_hull_meV_per_atom": 94, "magnetic_order": "ferromagnetic"}, "notes_on_the_results": {"notes": ["Within 1.5 eV of the Fermi level the density of states, per eV and atom and averaged over about 0.1 eV, is highest (0.52) at −1.15 eV. It stays above half of that from −1.43 to −1.02 eV. Within 1.5 eV of the Fermi level it is lowest (0.000) at the upper end of that range.", "The remaining notes are on the crystal's structure and ground state.", "The electrons with a U may settle in several states, and this is the lowest that a search found in this cell.", "The crystal comes out as a metal with its U, which suits insulators: a U favours moments, and an order of charges or orbitals that would open a gap can be missed."]}, "run_times": {"this_property": ["Our DFT code, r²SCAN+U single point with density of states (10 atoms, 8×8×8 k-mesh, 15×15×15 k-mesh for the density of states, spin-polarised): 87 s on 16 vCPUs (AMD EPYC)."]}}